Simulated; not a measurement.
{"formula": "K2AuNbSe4", "space_group": "Fddd", "property": "orbital make-up of the electronic states", "method": {"name": "r²SCAN+rVV10, with Löwdin's projections of the states", "program": "our DFT code", "known_error": "In our tests on 61 crystals, our DFT code and VASP agreed within 0.05 eV on a centre and 1 point on a share nine times in ten, but another choice of orbitals often changes a share by 10 to 60% of itself, and typically moves a centre by 0.1 eV, or by 0.3 for an early metal's d and 0.7 for a metal's p."}, "notes": ["Our DFT code projects the states on free atoms' orbitals, made orthogonal by Löwdin's method, and our own script averages over energy, so counts and shares are approximate.", "A shell's centre is the mean energy of the middle 80% of its filled states, over all its element's atoms, and its marks are the means around their 10% and 90% points. Its count includes its share of the bonds, so a formally empty shell has one too.", "Energies are from the valence-band top, and states are counted down to −12 eV, or −17 for K 3p, Nb 4d and Se 4p. A shell may have gaps between its marks, so its centre is a mean and needn't be a level. Weight in a distant band can pull a mark far out, and the centre too.", "The shares of the highest filled and the lowest empty state are means over any states that are degenerate with them. Those within 0.3 eV can differ, since a flatter band nearby can outweigh that state.", "The rest of the states lies in shells that aren't named, such as most elements' outer s, or in no orbital, as between the atoms. Most metals' empty p shells aren't projected on, so their neighbours' counts and shares take in part of that weight.", "These states are calculated without spin–orbit coupling, which would split Au 5d and Se 4p.", "The remaining notes are on the crystal's structure and ground state.", "The gap in r²SCAN+rVV10 is typically 20 to 30% too narrow, by our tests."], "structure": {"origin_choice": 2, "cell": {"a": 5.932, "b": 13.475, "c": 23.444}, "sites": [["K", "16g", 0.125, 0.125, 0.4423], ["Au", "8a", 0.125, 0.125, 0.125], ["Nb", "8b", 0.125, 0.125, 0.625], ["Se", "32h", 0.0986, 0.2674, 0.9357]], "relaxed_in": "r²SCAN+rVV10", "starting_structure": "a calculated one from the Open Quantum Materials Database"}, "values": {"filled_shells": {"K 3p": {"electrons_per_atom": 6.0, "centre_eV": -13.76, "lower_mark_eV": -13.8, "upper_mark_eV": -13.6}, "Au 5d": {"electrons_per_atom": 9.6, "centre_eV": -3.7, "lower_mark_eV": -4.7, "upper_mark_eV": -1.2}, "Nb 4d": {"electrons_per_atom": 4.1, "centre_eV": null, "lower_mark_eV": null, "upper_mark_eV": -1.5}, "Se 4p": {"electrons_per_atom": 4.6, "centre_eV": -2.26, "lower_mark_eV": -4.4, "upper_mark_eV": -0.5}}, "shares_within_0.3_eV_of_the_valence_band_top_percent": {"Se 4p": 80, "Au 5d": 16, "Nb 4d": 1, "the rest": 3}, "shares_within_0.3_eV_of_the_conduction_band_bottom_percent": {"Nb 4d": 57, "Se 4p": 29, "Au 5d": 2, "the rest": 12}, "shares_of_the_highest_filled_state_percent": {"Se 4p": 82, "Au 5d": 16, "the rest": 2}, "shares_of_the_lowest_empty_state_percent": {"Nb 4d": 64, "Se 4p": 23, "Au 5d": 1, "the rest": 12}}, "ground_state": {"method": "r²SCAN+rVV10", "program": "our DFT code", "energy_above_hull_meV_per_atom": 10, "magnetic_order": "none"}, "notes_on_the_results": {"notes": ["Part of Nb 4d lies far down, among the s bands, which pull its lower mark down to −7.8 eV, and can pull its centre too, which comes out at −2.72 eV, so neither is given as a value.", "The highest energy at which K 3p holds most of the states is −13.68 eV, and the next band begins 0.55 eV above that."]}, "run_times": {"this_property": ["Our DFT code, r²SCAN+rVV10 single point with density of states (16 atoms, 5×5×5 k-mesh, 11×11×11 k-mesh for the density of states): 78 s on 16 vCPUs (Intel Xeon)."]}}